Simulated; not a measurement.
{"formula": "Cs2NaZrI6", "space_group": "C2/m", "property": "relaxed structure and formation energy", "method": {"name": "r²SCAN+rVV10", "program": "our DFT code"}, "notes": ["A learned potential took the relaxation's first steps, and DFT finished it. No distortion of lower symmetry was looked for, except any that an order of spins or orbitals brings, so the crystal may be unstable against one.", "The values with spin–orbit coupling rest on a further run, with no atom moved and the spins started along c. All the others leave it out. In our tests on six compounds, our DFT code and VASP differed by 0.01 eV per atom on average in the coupling's effect on the formation energy.", "The hull is built from a list of measured and predicted phases of these elements, in the same method. Most of those were relaxed by a learned potential and then loosely by DFT, which in a few left the potential's cell as it was.", "In our tests the cohesive energies of 22 transition metals missed by 0.4 eV per atom on average, and a compound carries its elements' errors in proportion.", "A label such as I1 counts that element's sites, in the structure's order.", "Our list of phases has no other structure of this formula, so none was compared.", "Its gap is called direct or indirect in the zone of the magnetic cell, which is twice as large as the crystal's primitive cell and folds its bands.", "Without a U, the gap in r²SCAN+rVV10 of a compound with moments on an open d shell can be several times too narrow.", "r²SCAN+rVV10 can choose the wrong magnetic order, or give one to a crystal that really has none."], "caution": "Some of these results are doubtful; see the notes after them.", "values": {"formation_energy_eV_per_atom": -1.43, "energy_above_hull_meV_per_atom": 48, "cohesive_energy_eV_per_atom": 3.17, "band_gap_eV": 0.35, "gap_is_direct": false, "least_direct_gap_eV": 0.36, "density_g_per_cm3": 4.46, "volume_Å3_per_atom": 42.47, "magnetic_order": "antiferromagnetic", "kind_of_order_is_decided_in_this_method": false, "net_moment_μB_per_formula_unit": 0.0, "formation_energy_with_spin_orbit_eV_per_atom": -1.415, "band_gap_with_spin_orbit_eV": 0.35, "dimensions_of_bonding": 3, "is_polar": false, "nearest_neighbours_Å": {"Zr–I": 2.91, "Na–I": 3.07, "Cs–I": 3.85}, "neighbours": {"Cs": "12 I at 3.85 to 4.67 Å [CsI₁₂ cuboctahedron]", "Na": "6 I (2 at 3.07 and 4 at 3.10 Å) [NaI₆ octahedron]", "Zr": "6 I (4 at 2.91 and 2 at 2.92 Å) [ZrI₆ octahedron]", "I1": "1 Zr at 2.92 Å, 1 Na at 3.07 Å and 4 Cs (1 at 3.85, 2 at 4.22 and 1 at 4.67 Å)", "I2": "1 Zr at 2.91 Å, 1 Na at 3.10 Å and 4 Cs at 3.99 to 4.45 Å"}, "lowest_mixture_of_other_formulas": [{"formula": "Cs3Zr2I9", "space_group": "P6_3/mmc", "share_of_atoms": 0.7, "formation_energy_eV_per_atom": -1.433, "structure_is_from": "the Materials Project"}, {"formula": "NaI", "space_group": "Fm-3m", "share_of_atoms": 0.2, "formation_energy_eV_per_atom": -1.472, "structure_is_from": "the Materials Project"}, {"formula": "CsI", "space_group": "Pm-3m", "share_of_atoms": 0.1, "formation_energy_eV_per_atom": -1.802, "structure_is_from": "the Materials Project"}], "energy_above_that_mixture_meV_per_atom": 48}, "structure": {"cell": {"a": 14.607, "b": 8.398, "c": 8.52, "beta": 125.63}, "sites": [["Cs", "4i", 0.2524, 0, 0.7506], ["Na", "2a", 0, 0, 0], ["Zr", "2d", 0, 0.5, 0.5], ["I", "4i", 0.2564, 0, 0.2059], ["I", "8j", 0.0261, 0.255, 0.2868]], "relaxed_in": "r²SCAN+rVV10", "before_relaxation": {"source": "a calculated one from the Alexandria database", "space_group": "Fm-3m", "cell": {"a": 12.195}, "sites": [["Cs", "8c", 0.25, 0.25, 0.25], ["Na", "4a", 0, 0, 0], ["Zr", "4b", 0.5, 0.5, 0.5], ["I", "24e", 0.2596, 0, 0]]}}, "notes_on_the_results": {"notes": ["The crystal's relaxation began in space group Fm-3m with 10 atoms in the primitive cell, and didn't keep that symmetry.", "Through its 6 I, Na shares corners with 6 Zr. Through its 6 I, Zr shares corners with 6 Na. That count leaves out Cs.", "The formation energy is relative to bcc Cs, bcc Na, ω-Zr (lower in r²SCAN+rVV10 than its usual form) and solid I₂.", "The magnetic order is undecided, since the states that were compared may fill their orbitals differently.", "The starting structure's symmetry leaves electrons in a partly filled degenerate level, so strains that split it were tried too, and led to this state.", "Spin–orbit coupling changes the gap by at most a third, and on average narrows the direct gaps by under a third of the least one, so the bands are taken not to be inverted by it. Its band edges weren't searched for again with spin–orbit coupling, so its gap with that may be too wide."], "on_the_method": {"known_error": "On compounds with a large volume per atom in our tests, it missed measured formation enthalpies by 0.06 eV per atom and volumes by 1.7% on average. Its competing phases and elements may have used any of our builds. Put on one zero, their energies agreed within 0.13 meV per atom in nine of ten, but about one magnetic run in fifty ended in another state."}}, "run_times": {"relaxation_and_ground_state": ["The learned potential PET-MAD, first guess at the structure, which DFT may not use (10 atoms): 12 s on 4 vCPUs (Intel Xeon).", "Our DFT code, r²SCAN+rVV10 single point, 9 runs (10 atoms): from 11 s (4×4×4 k-mesh, light settings) to 28 s (4×4×4 k-mesh, spin-polarised, light settings) on 4 vCPUs, summing to 2.5 min.", "Our DFT code, r²SCAN+rVV10 single point, 6 runs (spin-polarised): from 8 s (20 atoms, 32 k-points, light settings) to 50 s (20 atoms, 64 k-points) on 16 vCPUs, summing to 2.3 min.", "Our DFT code, r²SCAN+rVV10 relaxation, 6 runs (spin-polarised): from 11 s (10 atoms, 5×5×5 k-mesh, 5 steps) to 95 s (20 atoms, 24 k-points, 9 steps) on 16 vCPUs (Intel Xeon), summing to 3.8 min.", "Our DFT code, r²SCAN+rVV10 single point with band energies, 3 runs (20 atoms, spin-polarised): from 27 s (18 k-points, bands at 8 k-points) to 2.0 min (64 k-points, bands at 62 k-points) on 16 vCPUs (Intel Xeon), summing to 3.2 min.", "Our DFT code, r²SCAN+rVV10+SOC single point with band energies (20 atoms, 18 k-points, bands at 8 k-points): 92 s on 16 vCPUs (Intel Xeon).", "Together these used 3.1 vCPU-hours."]}}